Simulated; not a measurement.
{"formula": "FeB4O7", "space_group": "P2_1/m", "property": "surface energy and band edges", "of": {"face": "(1 0 0)", "termination": "BO, with 3 O at 0.59 Å beneath it as cut"}, "method": {"name": "r²SCAN+U (U = 2.5 eV on Fe) on a slab", "program": "dft", "known_error": "Magnets with a gap are untested, and on ten faces of other crystals ionisation energies were on average 0.8 eV too low in r²SCAN and 0.4 eV off in HSE06, and up to 1.7 and 1.1 too low. No slab in those tests had a U."}, "notes": ["The slab was started in the crystal's magnetic order, and no other was tried at the face.", "The band edges are the crystal's own, and leave out the face's states in the gap.", "The moments are sizes, for each element's outermost atoms, however deep those lie. Each is within a sphere whose radius is about 0.4 of its atom's shortest bond, so a change in that bond at the face changes the value by that alone.", "The cut breaks 6.1 B–O (1.57 Å) and 6.1 Fe–O (2.07 Å) bonds per nm², for the two new faces together.", "The slab is bare and stoichiometric. A learned potential (PET-OMat) chose its cut and starting positions, from which r²SCAN+U relaxed it, with its middle held. A reconstruction may have been missed.", "The remaining notes are on the crystal's structure and ground state.", "In our tests on oxides, the gap in r²SCAN with a U missed measured ones by 0.5 eV on average, and was about as often too wide as too narrow.", "r²SCAN+U can choose the wrong magnetic order, or give one to a crystal that really has none.", "With a U, an order of the d orbitals can distort a crystal far more than it really does."], "caution": "Some of these results are doubtful; see the notes after them.", "values": {"surface_energy_J_per_m2": 0.45, "ionisation_energy_eV": 5.55, "electron_affinity_eV": 2.36, "gap_at_face_eV": 2.41, "empty_surface_states_below_conduction_bottom_eV": 0.77, "tensile_surface_stress_averaged_over_directions_N_per_m": 1.8, "outer_atoms_move_out_from_slab_middle_A": {"O": -0.04, "B": -0.35}, "moment_within_spheres_of_topmost_atoms_μB": {"Fe": 3.45}, "their_moment_within_spheres_in_the_crystal_μB": {"Fe": 3.45}}, "structure": {"cell": {"a": 6.322, "b": 5.188, "c": 6.362, "beta": 117.66}, "sites": [["Fe", "2e", 0.2276, 0.25, 0.2258], ["B", "2e", 0.6847, 0.25, 0.9213], ["B", "2e", 0.9188, 0.25, 0.6817], ["B", "4f", 0.296, 0.5002, 0.7056], ["O", "2e", 0.1922, 0.25, 0.756], ["O", "2e", 0.7569, 0.25, 0.1924], ["O", "2e", 0.913, 0.25, 0.9104], ["O", "4f", 0.1913, 0.5228, 0.452], ["O", "4f", 0.4488, 0.5233, 0.1874]], "relaxed_in": "r²SCAN+U (U = 2.5 eV on Fe)", "starting_structure": "a calculated one from the Materials Project", "slab": {"atoms": 144, "thickness_A": 16.9, "surface_cell": {"a": 6.32, "b": 10.38, "gamma": 90.0}}}, "ground_state": {"method": "r²SCAN+U", "program": "dft", "energy_above_hull_meV_per_atom": 7, "magnetic_order": "antiferromagnetic"}, "notes_on_the_results": {"notes": ["A calculation of the band edges in HSE06 failed.", "In the slab's middle, the orbitals that have a U started from the crystal's own filling. Near its faces they went on from a thinner slab's, which had started from that too. The free atoms were slightly shaken. Some or all of the outer Fe ions ended in another filling than the crystal's. The outer ions' other fillings weren't searched, and one may lie lower.", "The remaining notes are on the crystal's structure and ground state.", "The crystal's structure is within 0.1 Å of space group Cmcm.", "The crystal's relaxation began in space group Cmcm with 24 atoms in the primitive cell, and didn't keep that symmetry."]}, "run_times": {"this_property": ["The learned potential PET-OMat, first guess at the structure, which DFT may not use (48 atoms): 12 s on 4 vCPUs (Intel Xeon).", "The learned potential PET-OMat, screening and relaxations of candidate slabs, 5 runs: from 9 s (at most 96 atoms) to 15 min (at most 200 atoms, 8 faces) on 16 vCPUs, summing to 29 min.", "r²SCAN+U relaxation in a fixed cell, 7 runs (spin-polarised): from 76 s (48 atoms, 32 k-points, 6 steps) to 16 min (96 atoms, 6 k-points, cell with vacuum, 20 steps) on 16 vCPUs (AMD EPYC), summing to 37 min.", "r²SCAN+U relaxation in a fixed cell (192 atoms, 4 k-points, spin-polarised, cell with vacuum, 7 steps): 12 min on 32 vCPUs (AMD EPYC).", "r²SCAN+U single point, 10 runs (spin-polarised): from 24 s (48 atoms, 40 k-points) to 2.5 min (192 atoms, 4 k-points, cell with vacuum) on 16 vCPUs (AMD EPYC), summing to 11 min.", "r²SCAN+U single point with band energies, 4 runs (spin-polarised): from 13 s (48 atoms, 18 k-points, bands at 1 k-point) to 4.4 min (144 atoms, 8 k-points, bands at 17 k-points, cell with vacuum) on 16 vCPUs (AMD EPYC), summing to 8.9 min.", "HSE06 single point with band energies (48 atoms, 18 k-points, bands at 1 k-point, spin-polarised): 1.8 min on 16 vCPUs (AMD EPYC).", "HSE06 single point, with its SCF unconverged, 3 runs (96 atoms, 4 k-points, spin-polarised, cell with vacuum): 14 to 28 min each on 16 vCPUs (AMD EPYC), summing to 59 min.", "HSE06 single point, unfinished (96 atoms, 4 k-points, spin-polarised, cell with vacuum): 15 h on 16 vCPUs (AMD EPYC).", "Together these used 286 vCPU-hours.", "These runs were for 3 cuts of its faces together."]}}